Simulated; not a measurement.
{"formula": "BaSrSeS", "space_group": "R3m", "property": "relaxed structure and formation energy", "method": {"name": "r²SCAN+rVV10", "program": "dft", "known_error": "On compounds with a large volume per atom in our tests, it missed measured formation enthalpies by 0.06 eV per atom and volumes by 1.7% on average. Its competing phases and elements may have used any of our builds. Put on one zero, their energies agreed within 0.13 meV per atom in nine of ten, but about one magnetic run in fifty ended in another state."}, "notes": ["A learned potential took the relaxation's first steps, and DFT finished it. No distortion of lower symmetry was looked for, except any that an order of spins or orbitals brings, so the crystal may be unstable against one.", "The hull is built from a list of measured and predicted phases of these elements, in the same method. Most of those were relaxed by a learned potential and then loosely by DFT, which in a few left the potential's cell as it was.", "Our list of phases has no other structure of this formula, so none was compared.", "The gap in r²SCAN+rVV10 is typically 20 to 30% too narrow, by our tests."], "values": {"formation_energy_eV_per_atom": -2.413, "energy_above_hull_meV_per_atom": 29, "cohesive_energy_eV_per_atom": 4.9, "band_gap_eV": 2.45, "gap_is_direct": false, "least_direct_gap_eV": 2.8, "density_g_per_cm3": 4.43, "volume_Å3_per_atom": 31.48, "magnetic_order": "none", "dimensions_of_bonding": 3, "is_polar": true, "nearest_neighbours_Å": {"Sr–S": 3.07, "Sr–Se": 3.13, "Ba–S": 3.18}, "neighbours": {"Ba": "3 S at 3.18 Å and 3 Se at 3.26 Å [BaS₃Se₃ octahedron]", "Sr": "3 S at 3.07 Å and 3 Se at 3.13 Å [SrS₃Se₃ octahedron]", "Se": "3 Sr at 3.13 Å and 3 Ba at 3.26 Å", "S": "3 Sr at 3.07 Å and 3 Ba at 3.18 Å"}, "lowest_mixture_of_other_formulas": [{"formula": "BaSe", "space_group": "Fm-3m", "share_of_atoms": 0.5, "formation_energy_eV_per_atom": -2.395, "structure_is_from": "the Materials Project"}, {"formula": "SrS", "space_group": "Fm-3m", "share_of_atoms": 0.5, "formation_energy_eV_per_atom": -2.489, "structure_is_from": "the Materials Project"}], "energy_above_that_mixture_meV_per_atom": 29}, "structure": {"cell": {"a": 4.46, "c": 21.925}, "sites": [["Ba", "3a", 0, 0, 0], ["Sr", "3a", 0, 0, 0.4946], ["Se", "3a", 0, 0, 0.2424], ["S", "3a", 0, 0, 0.7516]], "relaxed_in": "r²SCAN+rVV10", "before_relaxation": {"source": "a calculated one from the Alexandria database", "space_group": "R3m", "cell": {"a": 4.504, "c": 22.141}, "sites": [["Ba", "3a", 0, 0, 0], ["Sr", "3a", 0, 0, 0.4945], ["Se", "3a", 0, 0, 0.2422], ["S", "3a", 0, 0, 0.7516]]}}, "notes_on_the_results": {"notes": ["Through its 3 Se and 3 S, Ba shares edges with 6 Ba and 6 Sr, and corners with 6 Sr. Through its 3 Se and 3 S, Sr shares edges with 6 Ba and 6 Sr, and corners with 6 Ba.", "The formation energy is relative to bcc Ba, fcc Sr (ferromagnetic in r²SCAN+rVV10, unlike the real metal; the moments lower that metal by about 8 meV per Sr atom), trigonal Se and orthorhombic S₈.", "No moments survive from a start with parallel spins.", "The band gap is indirect, from Γ to the zone-boundary point k = (0, 0.5, 1). The least direct gap lies at the zone-boundary point k = (0, 0.5, 1). Here k is in the reciprocal axes of the conventional cell."]}, "run_times": {"relaxation_and_ground_state": ["The learned potential PET-MAD, first guess at the structure, which DFT may not use (4 atoms): 11 s on 4 vCPUs (AMD EPYC).", "r²SCAN+rVV10 single point, 2 runs (4 atoms): 7 s (338 k-points) and 11 s (75 k-points, spin-polarised) on 4 vCPUs (AMD EPYC).", "r²SCAN+rVV10 relaxation (4 atoms, 75 k-points, 5 steps): 7 s on 4 vCPUs (AMD EPYC).", "r²SCAN+rVV10 single point with band energies, 2 runs (4 atoms, 108 k-points): 7 s (bands at 8 k-points) and 13 s (bands at 69 k-points) on 4 vCPUs (AMD EPYC).", "Together these used 3.7 vCPU-minutes."]}}